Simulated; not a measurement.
{"property": "core-level binding energies and their shifts (XPS)", "surface": "bare bixbyite Y₂O₃(111)", "species": "The face's own top atoms, with nothing added.", "structure_from": "r²SCAN+rVV10 in our DFT code relaxed it.", "series": ["Core levels of bare oxides, changing the oxide", "Core levels of bixbyite Y₂O₃(111), changing how the surface is ended"], "slab": "The slab was cut from the bulk crystal, with 3 trilayers, of which the lowest is held. Its back is bare and relaxed. Here its cell has 72 O and 48 Y in all, on 1.94 nm².", "definition": "A binding energy is the energy that takes one electron out of that atom's core shell, with the other electrons relaxed and the nuclei held, as in the main line of an X-ray photoelectron spectrum (XPS). It counts from the clean face's vacuum level, with the substrate's own lines held where they are on the clean face, as spectra are aligned in practice. A measured spectrum counts from the sample's Fermi level, and so lies several eV lower, so it's the distances between the lines here, the substrate's included, that compare with one. A shift is this line less the other, so that a positive one is a higher binding energy. Its initial-state part is the change in the depth of the shell's Kohn–Sham level without a hole, and its final-state part is the rest, which is negative where the hole is better screened. Satellites, multiplets and vibrations are left out.", "method": "Plane-wave PAW DFT in VASP 6.6.1, in r²SCAN, HSE06 and PBEsol, all on that one structure, with a cutoff of 450 eV, real-space projectors, Gaussian smearing of 0.05 eV, the Γ point, and the Coulomb kernel cut off across the vacuum. The PAW files are O and Y_sv. Each energy is the difference of two self-consistent total energies, with and without the hole (ΔSCF). The hole is spherical and has no spin, and the rest of the core is frozen. The runs have no spin. The electron leaves the slab. Our own classical correction turns the thin slab, with a hole in every cell, into a thick solid with one hole. It treats the hole as a charge in a layered dielectric (after Komsa and Pasquarello, Phys. Rev. Lett. 110, 095505, 2013), whose permittivity is the slab's own answer to a field in r²SCAN. With a hole the bands' fillings are held, with few or no empty bands, so VASP's warnings of too few bands and of their order are expected. The energy is minimised until a step gains under 3 meV, or for at most 16 steps (twice, if those still gain over 30), in PBEsol from the ground state's orbitals, and then in each other functional from the last one's. That aims at the state which grows out of the ground state, though where the hole pulls an empty level down, electrons can drift into it. Charges are Bader's, from critic2, and count the hole's own. They're only a rough guide to a shift, since a hole makes its atom's basin swell, and the border between two atoms of one element moves easily. A bond here is a distance within about 0.4 Å of the sum of two covalent radii.", "scale": "The calculation gives only differences, so each functional is made to match one measured line of each element, which no shift depends on: O 1s at 539.9 eV in H2O gas (as given by Ozaki et al., 2016); Y 3d5/2 at 155.8 eV from the Fermi level in yttrium (as given by the X-Ray Data Booklet), with HSE06 made to match r²SCAN on YCp3 gas instead. ", "known_errors": "Our lab check was on OH, water and small molecules on oxides, half of them on TiO₂. r²SCAN missed 14 measured shifts between two lines of one element in one sample by 0.30 eV on average, or 11% of their mean size (HSE06 by 0.31 eV and PBEsol by 0.29 eV), and by 1.1 at most, and had the right sign in 14 of the 14 of 0.2 eV or more. It missed 4 distances between lines of unlike elements by 0.34 eV on average, or 0.16% (HSE06 by 0.26 eV and PBEsol by 0.53 eV), and by 0.5 at most. That met our own marks. It had no case like this one, with such a species on this sort of substrate, so these values' errors may be larger. A transition metal's own line in a compound is less sure: r²SCAN missed 6 measured shifts of Ti, Cr, Fe and Co between gases by 0.45 eV on average, or 18% (HSE06 by 0.30 eV). The scale of Y is set in a metallic crystal, and carries over to other materials less well. On such scales r²SCAN's binding energies of gases were off from measurements by -0.1 to +0.1 eV for Sn, -1.2 to -0.3 eV for Ti, -1.1 to -0.3 eV for Cr, +0.3 to +0.4 eV for Fe and +0.2 to +0.9 eV for Co (at most 0.3%), and no other element was tested. A distance between such a line and another element's has that error too, and shifts between like compounds should be surer. On the molecules by which we chose the PAW files, r²SCAN's shifts differed on average from those of all-electron PySCF, whose whole core relaxes, by 0.03 eV for O (2%; 8 molecules; 0.05 eV in the final-state part alone) and 0.01 eV for Y (1%; 3 molecules; 0.03 eV in the final-state part alone). In tests on a few insulators and semiconductors, a line moved by 0.03 eV on average and 0.16 at most with the holes twice as far apart, at the same coverage (21 holes, in PBEsol); by 0.03 eV on average and 0.10 at most with a thicker slab (9 holes, in PBEsol); by 0.01 eV on average and 0.08 at most with a finer k-mesh (15 holes, in PBEsol); by 0.03 eV on average and 0.13 at most with a cutoff of 600 eV and exact projectors (9 holes, in r²SCAN). Between our thin slabs of one compound, the distance of the substrate's own lines from each other varies by up to about 0.4 eV (0.7 in SrTiO₃). A line also depends on its structure: bonds 0.02 Å shorter moved one molecule's Hf 4f by 0.22 eV.", "substrate": {"about": "Its own lines are of a hole on one atom near the clean slab's middle, which is only 4 Å under its outermost atoms, moved by their initial-state shifts to the mean of that element's atoms there.", "binding_energy_eV": {"Y 3d5/2": {"r²SCAN": 160.76, "HSE06": 160.86, "PBEsol": 160.67}, "O 1s": {"r²SCAN": 533.81, "HSE06": 533.75, "PBEsol": 534.05}}, "standard_deviation_of_those_atoms'_levels_in_r²SCAN_eV": {"Y": 0.09, "O": 0.18}, "electronic_permittivity_in_the_slab's_middle_in_r²SCAN": 3.9}, "lines": [{"line": "O 1s", "atom": "O1", "which_is": "O bonded to 3 Y", "atoms_like_it_with_itself": 12, "bond_lengths_ang": {"Y": [2.18, 2.23, 2.23]}, "height_over_the_clean_face's_outermost_heavy_atom_ang": -0.3, "binding_energy_eV": {"r²SCAN": 533.09, "HSE06": 533.01, "PBEsol": 533.34}, "shifts": [{"from": "the substrate's own line", "eV": {"r²SCAN": -0.72, "HSE06": -0.74, "PBEsol": -0.7}, "initial-state_part_in_r²SCAN_eV": -0.86, "final-state_part_in_r²SCAN_eV": 0.14}], "in_r²SCAN": {"bader_charge_without_and_with_the_hole_e": [-1.45, -0.85], "range_of_the_like_atoms'_initial-state_shifts_from_this_one_eV": [-0.18, 0.34], "correction_for_the_hole's_images_already_included_eV": 1.64}}, {"line": "Y 3d5/2", "atom": "Y2", "which_is": "Y bonded to 6 O", "atoms_like_it_with_itself": 4, "bond_lengths_ang": {"O": [2.2, 2.2, 2.23, 2.39, 2.4, 2.41]}, "height_over_the_clean_face's_outermost_heavy_atom_ang": -1.0, "binding_energy_eV": {"r²SCAN": 160.4, "HSE06": 160.49, "PBEsol": 160.34}, "shifts": [{"from": "the substrate's own line", "eV": {"r²SCAN": -0.36, "HSE06": -0.37, "PBEsol": -0.33}, "initial-state_part_in_r²SCAN_eV": -0.46, "final-state_part_in_r²SCAN_eV": 0.1}], "in_r²SCAN": {"bader_charge_without_and_with_the_hole_e": [2.19, 2.51], "range_of_the_like_atoms'_initial-state_shifts_from_this_one_eV": [-0.09, 0.0], "correction_for_the_hole's_images_already_included_eV": 1.59}}, {"line": "Y 3d5/2", "atom": "Y3", "which_is": "Y bonded to 5 O", "atoms_like_it_with_itself": 12, "bond_lengths_ang": {"O": [2.18, 2.2, 2.24, 2.24, 2.4]}, "height_over_the_clean_face's_outermost_heavy_atom_ang": -0.8, "binding_energy_eV": {"r²SCAN": 160.79, "HSE06": 160.91, "PBEsol": 160.71}, "shifts": [{"from": "the substrate's own line", "eV": {"r²SCAN": 0.03, "HSE06": 0.05, "PBEsol": 0.03}, "initial-state_part_in_r²SCAN_eV": -0.08, "final-state_part_in_r²SCAN_eV": 0.11}], "in_r²SCAN": {"bader_charge_without_and_with_the_hole_e": [2.18, 2.48], "range_of_the_like_atoms'_initial-state_shifts_from_this_one_eV": [-0.11, 0.27], "correction_for_the_hole's_images_already_included_eV": 1.59}}, {"line": "O 1s", "atom": "O4", "which_is": "O bonded to 4 Y", "atoms_like_it_with_itself": 12, "bond_lengths_ang": {"Y": [2.24, 2.27, 2.3, 2.4]}, "height_over_the_clean_face's_outermost_heavy_atom_ang": -1.6, "binding_energy_eV": {"r²SCAN": 533.54, "HSE06": 533.49, "PBEsol": 533.79}, "shifts": [{"from": "the substrate's own line", "eV": {"r²SCAN": -0.27, "HSE06": -0.26, "PBEsol": -0.26}, "initial-state_part_in_r²SCAN_eV": -0.34, "final-state_part_in_r²SCAN_eV": 0.07}], "in_r²SCAN": {"bader_charge_without_and_with_the_hole_e": [-1.47, -0.88], "range_of_the_like_atoms'_initial-state_shifts_from_this_one_eV": [-0.03, 0.35], "correction_for_the_hole's_images_already_included_eV": 1.55}}], "agreement_of_the_functionals": {"shifts_whose_sign_they_agree_on": 3, "shifts_whose_sign_they_disagree_on": 0, "other_shifts_within_0.1_eV_of_zero_in_one_or_more": 1, "their_mean_span": "0.03 eV, or 8% of the shifts' mean size"}, "structure": {"about": "In Å, with z along the outward normal. The atoms with lines are numbered, and the slab's nearest atoms follow.", "cell_ang": [[14.966, 0.0, 0.0], [-7.483, 12.961, 0.0], [0.0, 0.0, 19.0]], "atoms": ["O1 0.00 0.00 0.00", "Y2 1.96 0.77 -0.72", "Y3 -3.69 4.28 -0.49", "O4 -1.79 5.49 -1.32", "Y -2.01 0.67 -0.49", "O -4.12 6.36 0.00", "O -3.97 4.02 -2.66", "O 1.56 2.85 -0.14", "O 3.61 -0.25 0.32", "Y 0.19 -2.14 -0.58", "Y -1.99 4.97 -3.49", "O -5.62 3.20 -0.13", "O -1.99 2.87 -0.13", "Y -0.17 4.02 -0.72", "Y -2.36 7.59 -0.58", "O 1.58 1.18 -3.04", "O 1.84 -1.39 -1.76", "O 3.94 1.92 -1.49", "O -1.91 -1.58 -1.32", "O -0.04 3.82 -2.90", "O -0.38 8.20 -1.49", "O 1.61 5.53 -1.05", "O -0.46 6.32 -4.36", "Y 3.27 3.97 -0.94", "Y 5.45 0.51 -0.58", "Y 3.59 -2.33 -0.43", "O -2.09 1.03 -2.66", "Y 1.76 -0.92 -3.88"]}, "run_times": ["the ground state of a slab in VASP, in PBEsol and then r²SCAN and then HSE06, with its answer to a field (120 atoms): 4,653 s on 16 vCPUs (AMD EPYC).", "a core hole of a slab in VASP, in PBEsol and then r²SCAN and then HSE06, 6 runs (120 atoms): 1,796 to 3,060 s each on 16 vCPUs (AMD EPYC, Intel Xeon)."]}